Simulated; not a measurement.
{"formula": "C12H34Gd2N2O26P4", "space_group": "P-1", "property": "magnetic ordering temperature, exchange couplings and magnons", "method": {"name": "r²SCAN+rVV10 fit to collinear orders' energies, with a classical Monte Carlo", "program": "The DFT code and UppASD 6.0.2", "known_error": "Our tests had too few crystals with such spins to give its error."}, "notes": ["These values belong to the calculated collinear order, which may well not be the real one, and another order would have others.", "The couplings are from the energies of collinear orders, with the relaxed crystal held. 13 runs were made, in cells of up to 160 atoms. The k-meshes have 8 to 18 points.", "The model leaves out anisotropy, which can hold a collinear order against a small gain.", "The Curie–Weiss temperature is much rougher than an ordering temperature, and can have the wrong sign where couplings compete.", "A coupling's neighbours are the number of such pairs that an atom of its first site has, on average.", "With the same couplings, quantum spins S would have mean-field and Curie–Weiss temperatures (S + 1)/S times as large as these classical ones.", "The model leaves out the spins' dipolar energy, which matters where they order at a few kelvin.", "The remaining notes are on the crystal's structure and ground state.", "The gap in r²SCAN+rVV10 is typically 20 to 30% too narrow, by our tests.", "r²SCAN+rVV10 can choose the wrong magnetic order, or give one to a crystal that really has none."], "caution": "Some of these results are doubtful; see the notes after them.", "values": {"curie_temperature_K": null, "mean_field_temperature_K": null, "curie_weiss_temperature_K": -0.18, "model_keeps_the_order": false, "magnon_bandwidth_meV": null, "mean_spins_with_what_they_induce_μB": {"Gd": 7.0}, "chief_couplings": [{"pair": "Gd–Gd", "distance_Å": 5.93, "neighbours": 1, "J_meV": 0.0}, {"pair": "Gd–Gd", "distance_Å": 6.25, "neighbours": 1, "J_meV": -0.02}, {"pair": "Gd–Gd", "distance_Å": 6.3, "neighbours": 1, "J_meV": -0.03}]}, "structure": {"cell": {"a": 9.333, "b": 9.57, "c": 9.572, "alpha": 106.84, "beta": 98.37, "gamma": 110.51}, "sites": [["N", "2i", 0.2397, 0.3311, 0.1878], ["H", "2i", 0.0462, 0.1092, 0.1244], ["H", "2i", 0.1074, 0.235, 0.9597], ["H", "2i", 0.1586, 0.1876, 0.3132], ["H", "2i", 0.1714, 0.3897, 0.2341], ["H", "2i", 0.2536, 0.896, 0.909], ["H", "2i", 0.2347, 0.6581, 0.8137], ["H", "2i", 0.3132, 0.2864, 0.9859], ["H", "2i", 0.3267, 0.4714, 0.4896], ["H", "2i", 0.3507, 0.07, 0.6637], ["H", "2i", 0.3831, 0.7929, 0.7979], ["H", "2i", 0.4255, 0.8245, 0.5588], ["H", "2i", 0.4003, 0.3217, 0.4553], ["H", "2i", 0.4352, 0.8229, 0.3951], ["H", "2i", 0.4356, 0.5515, 0.2845], ["H", "2i", 0.473, 0.7202, 0.1254], ["H", "2i", 0.4843, 0.3838, 0.2375], ["H", "2i", 0.494, 0.043, 0.7483], ["Gd", "2i", 0.0891, 0.7257, 0.3176], ["C", "2i", 0.0313, 0.4433, 0.4525], ["C", "2i", 0.0825, 0.0417, 0.5587], ["C", "2i", 0.1681, 0.1689, 0.1976], ["C", "2i", 0.226, 0.3248, 0.0283], ["C", "2i", 0.406, 0.432, 0.2879], ["C", "2i", 0.4184, 0.4387, 0.4493], ["P", "2i", 0.2433, 0.5154, 0.0118], ["P", "2i", 0.2624, 0.0304, 0.1493], ["O", "2i", 0.03, 0.327, 0.4873], ["O", "2i", 0.081, 0.48, 0.3474], ["O", "2i", 0.1063, 0.1582, 0.6734], ["O", "2i", 0.1523, 0.4733, 0.8506], ["O", "2i", 0.1586, 0.8878, 0.1798], ["O", "2i", 0.1815, 0.9833, 0.5269], ["O", "2i", 0.1882, 0.5962, 0.1382], ["O", "2i", 0.2401, 0.9937, 0.9753], ["O", "2i", 0.2704, 0.7585, 0.7951], ["O", "2i", 0.3614, 0.7891, 0.4553], ["O", "2i", 0.4227, 0.6204, 0.0304], ["O", "2i", 0.4361, 0.1043, 0.2378], ["O", "2i", 0.4629, 0.1248, 0.7279]], "relaxed_in": "r²SCAN+rVV10", "starting_structure": "a measured one from the Crystallography Open Database"}, "ground_state": {"method": "r²SCAN+rVV10", "program": "dft", "energy_above_hull_meV_per_atom": 134, "magnetic_order": "ferromagnetic", "kind_of_order_is_decided_in_this_method": false}, "notes_on_the_results": {"notes": ["They are fitted to E = −Σ J e·e over pairs of unit vectors, so a positive J favours parallel spins. There are 5 couplings, out to 9.3 Å, which take in those of longer bonds. Of the couplings, 2 are too small to tell from none, and taken as none. The fit misses the energies by 0.00 meV per spin, where those energies span 0.05 meV per spin.", "All of one atom's couplings add up to: Gd −0.05 meV.", "Cooled in UppASD, the model ends in a spiral or canted state, 0.05 meV per spin below this order. In that state the Gd–Gd pairs at 6.25 Å that are parallel in this order have a mean cosine of −1.00, and the Gd–Gd pairs at 6.30 Å that are parallel in this order have a mean cosine of −1.00.", "In a classical Monte Carlo (UppASD) the cooled state orders at 0.04 K, against 0.18 K in mean field. Since that state isn't the collinear order that was calculated, neither of its temperatures is given as a value. In one direction its order has next to no stiffness, since its layers or chains are hardly coupled or since couplings cancel, and a lone layer or chain of such spins never quite orders. So the Monte Carlo's figure is only an estimate: the temperature at which the order spreads across the finite sample that was simulated, or across one of its layers. Whether and where the real crystal orders would depend on its anisotropy and on quantum fluctuations, which are left out.", "The remaining notes are on the crystal's structure and ground state.", "The magnetic order is undecided, since the lowest states are too close to rank with confidence."]}, "run_times": {"this_property": ["r²SCAN+rVV10 single point, 13 runs (spin-polarised): from 21 s (80 atoms, 18 k-points) to 54 s (160 atoms, 8 k-points) on 16 vCPUs (AMD EPYC), summing to 9.0 min.", "UppASD, classical Heisenberg Monte Carlo temperature scan with the model's ground state (2 spins and 3 couplings per cell, supercells of some thousands of spins): 53 s on 16 vCPUs (AMD EPYC).", "Together these used 2.6 vCPU-hours."]}}